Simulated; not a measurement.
{"formula": "ScF3", "space_group": "Pm-3m", "property": "quasiparticle band gap", "method": {"name": "G₀W₀ from r²SCAN, without phonons or spin–orbit coupling", "program": "dft", "known_error": "In our tests on 11 crystals to which it gave over 7 eV, G₀W₀ from r²SCAN missed the measured band gap by 0.45 eV on average and by up to 0.9, and was too wide in all five oxides and too narrow in three of four fluorides."}, "notes": ["Excitons absorb light below this gap: in our calculations on halides by 0.1 eV in a network with a narrow gap, as in PbI₂, and by 0.5 to 2.3 eV where the gap is wide or the complexes are separate, as in NaCl, LiF and Cs₂TiBr₆.", "The DFT code gives the quasiparticle levels, and our own scripts extrapolate them in plane waves and k-points and interpolate them onto a denser mesh of k-points."], "values": {"band_gap_eV": 11.7, "gap_type": "indirect", "valence_top_at": "R", "conduction_bottom_at": "Γ", "least_direct_gap_eV": 12.22, "least_direct_gap_at": "Γ", "numerical_error_eV": 0.09, "quasiparticle_weight_at_valence_top": 0.78, "quasiparticle_weight_at_conduction_bottom": 0.82, "gap_between_the_same_states_in_r²SCAN_eV": 6.98, "gap_between_the_same_states_with_bare_exchange_eV": 22.3}, "structure": {"cell": {"a": 4.03}, "sites": [["Sc", "1a", 0, 0, 0], ["F", "3d", 0.5, 0, 0]], "relaxed_in": "r²SCAN", "starting_structure": "a measured one from the Crystallography Open Database"}, "ground_state": {"method": "r²SCAN", "program": "dft", "energy_above_hull_meV_per_atom": 0, "band_gap_eV": 6.98, "magnetic_order": "none"}, "notes_on_the_results": {"notes": ["On 128 k-points, with the screening and the empty bands cut off at 100 eV, G₀W₀'s gap is an unconverged 11.39 eV. Extrapolating the mesh, from 32 and 128 points, changes that by 0.00 eV. Extrapolating the basis, by runs with harder PAW files and cutoffs of up to 600 eV on a coarser mesh, changes it by +0.31 eV. The numerical error is about ±0.09 eV, mostly from the basis.", "Leaving out phonons usually makes so wide a gap wider than the real one, but G₀W₀ itself can fall short here, and the two errors then partly cancel: against measured gaps with the phonons' narrowing removed, G₀W₀ from r²SCAN was 0.3 eV too narrow in MgO and 0.9 in LiF."]}, "run_times": {"this_property": ["G₀W₀@r²SCAN quasiparticle energies with their ground state, 5 runs (4 atoms): from 5 s (2×2×2 k-mesh, 165 bands, 100 eV screening cutoff) to 31 s (2×2×2 k-mesh, 1,205 bands, 400 eV screening cutoff) on 4 vCPUs (AMD EPYC), summing to 67 s.", "G₀W₀@r²SCAN quasiparticle energies with their ground state (4 atoms, 2×2×2 k-mesh, 2,200 bands, 600 eV screening cutoff): 30 s on 16 vCPUs (AMD EPYC).", "r²SCAN single point with band energies (4 atoms, 128 k-points, bands at 8 k-points): 4 s on 4 vCPUs (AMD EPYC).", "Together these used 13 vCPU-minutes."]}}